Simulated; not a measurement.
{"formula": "FeCo3Si4", "space_group": "R3", "property": "magnetic ground state among collinear orders", "method": {"name": "r²SCAN", "program": "dft", "known_error": "On metals of V to Ni other than oxides and halides in our tests, it told rightly whether a magnet has a net moment or is an antiferromagnet in 82 of 96, made strong magnets' net moments 14% too large on average, and gave moments to 13 of 22 that have no magnetic order. Its competing phases and elements may have used one too. Put on one zero, their energies agreed within 0.13 meV per atom in nine of ten, but about one magnetic run in fifty ended in another state."}, "notes": ["The moments are spins alone, and a site's is that within a sphere whose radius is about 0.4 of its atom's shortest bond.", "r²SCAN puts the magnetic metals Cr, Fe and Co too low in energy beside many of their compounds, so one that has been made can seem unstable, most of all where that element is among its competing phases.", "r²SCAN can give a metal moments that are too large, or that the real one lacks, and can choose the wrong order."], "caution": "Some of these results are doubtful; see the notes after them.", "values": {"magnetic_order": "antiferromagnetic", "kind_of_order_is_decided_in_this_method": true, "net_moment_μB_per_formula_unit": 0.0, "site_moments_μB": {"Fe": [0.98, -0.98, 0.68, -0.68], "Co": [0.56, -0.56, 0.53, -0.53]}, "list_of_orders": [{"order": "spins opposed in none of the Co–Co pairs at 2.68 Å, none of the Co–Fe pairs at 2.70 Å and all of the Co–Co pairs at 2.73 Å (0.5 μB on only 2/3 of the Co)", "energy_meV_per_magnetic_atom": -9.2}, {"order": "parallel spins (0.3 μB on Co)", "energy_meV_per_magnetic_atom": 0}, {"order": "the ground state's order (spins opposed in half of the Co–Co pairs at 2.68 Å, 1/4 of the Co–Fe pairs at 2.70 Å and none of the Co–Co pairs at 2.73 Å)", "energy_meV_per_magnetic_atom": 0.1}]}, "structure": {"cell": {"a": 6.225, "c": 7.638}, "sites": [["Fe", "3a", 0, 0, 0], ["Co", "9b", 0.0226, 0.7658, 0.4782], ["Si", "3a", 0, 0, 0.7033], ["Si", "9b", 0.1068, 0.3958, 0.9095]], "relaxed_in": "r²SCAN", "starting_structure": "a calculated one from the Open Quantum Materials Database"}, "ground_state": {"method": "r²SCAN", "program": "dft", "energy_above_hull_meV_per_atom": 10}, "notes_on_the_results": {"notes": ["By their coarse meshes of k-points, the list's energies can be several meV off.", "Spins are parallel out to 2.66 Å, and opposed in 1/4 of the Co–Fe pairs at 2.72 Å and in half of the Co–Co pairs at 2.72 Å.", "This is the lowest state found from ten collinear starts. The list's distances and energies, per Fe or Co atom, are from rougher runs with fewer k-points, on the structure to which parallel spins first relaxed. With the two compared states relaxed and with the full k-points, this state lies 8.5 meV per Fe or Co atom below parallel spins. The order that is lowest in the list ends 2.1 meV per Fe or Co atom above this one. The list leaves out further states, from +1.6 up.", "Parallel spins gain 4.3 meV per Fe or Co atom by a distortion that changes the crystal's symmetry, to which an opposed order led, and the comparison allows for that.", "In its magnetic order, a distortion shifts atoms by up to 0.02 Å, which is averaged out in the structure that is given."]}}